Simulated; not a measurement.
{"material": "amorphous In₂O₃", "defect": "Si in place of In", "method": "These results are calculated by density functional theory, in the hybrid HSE06 unless a key names another functional. The film is modelled by 6 periodic cells, with no surface, which were chosen from 8 for a low energy and a wide gap. First the learned potential PET-MAD-S 1.6 quenched them from the melt at about 60 K/ps, with springs to keep hot anions from pairing. r²SCAN then aged each by keeping whichever of over 100 local disturbances lowered it, and r²SCAN+rVV10 relaxed it to zero stress. Plain r²SCAN then relaxed its atoms once more. Each site is a random In atom of a cell. The film only relaxes about the defect, and isn't melted or annealed with it, so an impurity that was there during growth may be bonded otherwise. Our plane-wave PAW DFT code relaxed each charge at fixed volume and spin, first in r²SCAN (500 eV) from distorted starts and from the neighbouring charges' structures, and then in HSE06 (450 eV) from the best of those, at the k-point (¼, ¼, ¼), with Γ too for the band edges. Spin–orbit coupling and zero-point motion are left out. Charged cells have Kumagai and Oba's correction, and vertical levels that of Gake et al., both in our own code, with the film's dielectric constants from perturbation theory in r²SCAN, at Γ in one to three of its cells.", "known_error": "In our tests, mostly on vacancies, H and main-group guests in oxides and nitrides, a site's thermodynamic level in HSE06 moved by 0.05 eV in VASP at the same structures (root mean square), by 0.2 in a cell four times as large, and by 0.2 with 60% more starts, which moved a mean of six sites by 0.1. Most hardly moved, and a few by 1 eV or more. Those starts moved HSE06's vertical levels by 0.4 eV, and formation energies in both HSE06 and r²SCAN by 0.2, apart from two sites in Si₃N₄. Where we compared them, HSE06's gaps of such cells lay from about 1.5 eV under measured ones (SiO₂ and AlN) to about 1 over (Nb₂O₅), so whether a level near an edge is in a real film's gap isn't settled.", "check_against_measurements": "In HSE06, eleven vertical levels in amorphous oxides were 0.9 eV from measured absorption, photoemission and detrapping energies (root mean square), which misses our bar of 0.6, though an absorption also has the attraction that these leave out. The error in a change was 1.2 eV, against 2.1 for predicting none. HSE06's thermodynamic levels in two silicate glasses failed against redox potentials in melts: under 80% of pairs were in order, and changes were worse than predicting none. A melt compensates each charge and these cells don't, and the errors follow the defect's charge, by about 1 eV for each unit.", "definitions": "A level is the Fermi level at which two relaxed charges are equal in energy, whatever barrier lies between them. A vertical level keeps the atoms of its first charge, and has no attraction between electron and hole. Each method's edges are its own highest filled and lowest empty levels of the same cell with nothing added. They can be tail states, and they and the film's own traps can lie on the miscoordinated atoms that a fast quench leaves. U is the level at which a charge gains an electron less that at which it loses one. It is given only at sites where every carrier is on or beside the defect, and the spin on the Si changes in both steps with no bond between anions made or broken, so its mean needn't be the difference of the mean levels. A carrier counts as spread if under about half of it lies in a sphere of 15 atoms' volume. So small a cell can't hold a shallow, hydrogen-like state. A state with no unpaired electron is spin-restricted. Each method has its own state of each charge, which is the lowest that it found, except that one with a spread carrier has to be 0.7 eV lower to count, and one with a carrier trapped elsewhere 0.5 eV. Charges that weren't tried can be lower, as the film itself can trap further carriers. A bond is any contact within 0.45 Å of the covalent radii's sum that no third atom bridges at over 80°. Formation energies have the Fermi level at the method's own valence edge, and exchange atoms with Si and tetragonal In. They leave out what the glass itself gained, where undoing the defect shows a gain. If the Si held all the change, its formal valence would be the charge plus 3.", "charges_tried": ["+1", "0", "−1"], "sites": 6, "levels": [{"charges": "+1/0", "above_valence_edge_in_hse06_ev": null, "below_conduction_edge_in_hse06_ev": null, "above_valence_edge_by_site_in_hse06_ev": [null, null, null, null, null, null], "notes_on_hse06": ["At all 6 sites there is no value, as a carrier is spread over the cell at charge 0."]}, {"charges": "0/−1", "above_valence_edge_in_hse06_ev": null, "below_conduction_edge_in_hse06_ev": null, "above_valence_edge_by_site_in_hse06_ev": [null, null, null, null, null, null], "notes_on_hse06": ["At all 6 sites there is no value, as a carrier is spread over the cell at charge 0 and −1."]}], "states_in_hse06": [{"charge": "+1", "sites_where_it_is_the_lowest_of_the_charges_tried_somewhere_in_the_gap": 6, "sites_by_unpaired_electrons": {"0": 6}, "bonds_of_the_added_Si": {"O": {"mean_number": 4.2, "mean_length_angstrom": 1.67}}, "formation_energy_in_r2scan_ev": {"mean": -4.45, "standard_deviation": 0.56, "sites": 6}}, {"charge": "0", "sites_by_where_its_carriers_lie": {"some spread over the cell": 6}, "sites_where_it_is_the_lowest_of_the_charges_tried_somewhere_in_the_gap": 0}, {"charge": "−1", "sites_by_where_its_carriers_lie": {"some spread over the cell": 6}, "sites_where_it_is_the_lowest_of_the_charges_tried_somewhere_in_the_gap": 0}], "film": {"cells": 6, "atoms_in_a_cell": {"In": 42, "O": 63}, "atoms_of_all_its_cells_by_number_of_bonds_in_r2scan": {"In": {"4": 3, "5": 90, "6": 153, "7": 6}, "O": {"3": 90, "4": 288}}, "density_in_r2scan_rvv10_g_per_cm3": 7.04, "static_dielectric_constant_in_r2scan": 15.31, "electronic_dielectric_constant_in_r2scan": 4.63, "gap_in_hse06_ev": 2.12, "gap_in_r2scan_ev": 1.12, "cells_found_to_trap_one_hole_stably_with_nothing_added_in_hse06": "6 of 6", "level_of_that_hole_above_valence_edge_in_hse06_ev": {"mean": 0.68, "standard_deviation": 0.09, "sites": 6}, "cells_found_to_trap_one_electron_stably_with_nothing_added_in_hse06": "0 of 6"}, "run_times": ["a batch of r²SCAN relaxations in our DFT code, 79 runs (105 atoms): 16 to 727 s each on 16 vCPUs (AMD EPYC, Intel Xeon).", "a batch of r²SCAN single points in our DFT code, 6 runs (105 atoms): 11 to 14 s each on 16 vCPUs (AMD EPYC).", "a batch of HSE06 relaxations in our DFT code, 32 runs (105 atoms): 104 to 1,153 s each on 16 vCPUs (AMD EPYC).", "a batch of HSE06 single points in our DFT code, 6 runs (105 atoms): 35 to 50 s each on 16 vCPUs (AMD EPYC)."]}